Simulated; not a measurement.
{"formula": "Sr3Sn2Ge2", "space_group": "Immm", "property": "Bader charges", "method": {"name": "r²SCAN, with Bader's analysis of the density", "program": "our DFT code", "known_error": "In our tests on over 100 crystals, our DFT code's and VASP's mean charges of an element differed by 0.01 e in the median, and by about 0.3 e at most, in perchlorates, where our DFT code's match a calculation with all the electrons."}, "notes": ["Sites are numbered by element in the order of the structure's list, and are given only where an element's atoms differ by 0.05 e or more.", "A Bader charge is not an oxidation state: in a salt it's usually smaller, and in an alloy it also counts how the atoms share the space.", "Our own script averages the atoms' charges, and gives any maximum of the density on a bond between two like atoms of a non-metal or metalloid to those atoms.", "Electrons between the atoms, as in an electride, count as an atom's unless the density has a maximum there.", "The values leave out spin–orbit coupling."], "values": {"mean_charges_e": {"Sr": 1.34, "Sn": -1.06, "Ge": -0.95}, "charges_of_unlike_sites_e": {"Sr1": 1.4, "Sr2": 1.31}, "mean_basin_volumes_Å3": {"Sr": 21.9, "Sn": 43.4, "Ge": 31.5}}, "structure": {"cell": {"a": 4.447, "b": 4.91, "c": 19.744}, "sites": [["Sr", "2a", 0, 0, 0], ["Sr", "4j", 0.5, 0, 0.179], ["Sn", "4j", 0.5, 0, 0.3539], ["Ge", "4i", 0, 0, 0.4351]], "relaxed_in": "r²SCAN", "starting_structure": "a calculated one from the Alexandria database"}, "ground_state": {"method": "r²SCAN", "program": "our DFT code", "energy_above_hull_meV_per_atom": 73, "magnetic_order": "none"}, "run_times": {"this_property": ["Our DFT code, r²SCAN single point with Bader charges (7 atoms, 480 k-points): 22 s on 4 vCPUs (AMD EPYC)."]}}